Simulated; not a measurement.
{"formula": "BaPb2TeO6", "space_group": "P2_1/c", "property": "electric field gradients and quadrupole couplings", "method": {"name": "r²SCAN", "program": "dft", "known_error": "In our tests on 74 crystals, 83 quadrupole couplings of various elements lay typically 10% from the measured ones, and within 25% four times in five, though small ones can be far off."}, "notes": ["The gradients are for atoms at rest. Vzz is the tensor's principal value of largest size. A coupling is the size of eQVzz/h, for the isotope's tabulated quadrupole moment Q (Stone, IAEA, INDC(NDS)-0833, 2021). A site's number counts its element's sites in the structure's order.", "Spin–orbit coupling is left out, which can move the gradients at and beside Pb and Te. In our tests it moved some heavy elements' by next to nothing, and Bi's in Bi₂Se₃ by over half.", "We haven't compared a gradient at Pb with measurement, so the known error doesn't cover it.", "The remaining notes are on the crystal's structure and ground state.", "The gap in r²SCAN is typically 20 to 30% too narrow, by our tests.", "With spin–orbit coupling a gap in r²SCAN is usually too narrow, so it needn't be nearer the real one than the gap without."], "structure": {"cell": {"a": 5.654, "b": 6.806, "c": 10.409, "beta": 123.19}, "sites": [["Ba", "2a", 0, 0, 0], ["Pb", "4e", 0.2074, 0.0597, 0.7186], ["Te", "2d", 0.5, 0, 0.5], ["O", "4e", 0.2055, 0.1507, 0.5009], ["O", "4e", 0.2373, 0.7174, 0.9185], ["O", "4e", 0.3597, 0.0881, 0.2932]], "relaxed_in": "r²SCAN", "starting_structure": "a calculated one from the Alexandria database"}, "values": {"sites": {"Ba": {"Vzz_1e21_V_per_m2": -19.1, "asymmetry": 0.39, "isotope": "137Ba", "quadrupole_coupling_size_MHz": 109, "highest_NQR_line_MHz": 55.9}, "Pb": {"Vzz_1e21_V_per_m2": -26.4, "asymmetry": 0.58}, "Te": {"Vzz_1e21_V_per_m2": 6.86, "asymmetry": 0.54}, "O1": {"Vzz_1e21_V_per_m2": 8.57, "asymmetry": 0.56, "Vzz_axis": "towards a neighbouring Te", "isotope": "17O", "quadrupole_coupling_size_MHz": 5.3, "highest_NQR_line_MHz": 1.51}, "O2": {"Vzz_1e21_V_per_m2": 10.6, "asymmetry": 0.54, "Vzz_axis": "towards a neighbouring Te", "isotope": "17O", "quadrupole_coupling_size_MHz": 6.58, "highest_NQR_line_MHz": 1.88}, "O3": {"Vzz_1e21_V_per_m2": 10.2, "asymmetry": 0.34, "Vzz_axis": "towards a neighbouring Te", "isotope": "17O", "quadrupole_coupling_size_MHz": 6.34, "highest_NQR_line_MHz": 1.86}}}, "ground_state": {"method": "r²SCAN", "program": "dft", "energy_above_hull_meV_per_atom": 30, "magnetic_order": "none"}, "notes_on_the_results": {"notes": ["By Löwdin's projections, O1's p orbital along the axis of Vzz holds 1.52 electrons, and the two across it 1.75 each on average; O2's p orbital along the axis of Vzz holds 1.49 electrons, and the two across it 1.78 each on average; O3's p orbital along the axis of Vzz holds 1.50 electrons, and the two across it 1.77 each on average. These counts move charge from anions to cations, so they compare only between sites with like neighbours, and to about 0.03 electron. In our tests such counts followed large changes of a gradient, but not always those of about 10%."]}, "run_times": {"this_property": ["r²SCAN single point with electric field gradients (20 atoms, 120 k-points): 14 s on 16 vCPUs (Intel Xeon).", "r²SCAN single point (20 atoms, 120 k-points): 20 s on 16 vCPUs (Intel Xeon).", "Together these used 9.1 vCPU-minutes."]}}